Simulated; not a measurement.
{"formula": "Hf4Ge2CN", "space_group": "P-3m1", "property": "plasma frequency and Fermi velocity", "method": {"name": "r²SCAN", "program": "The DFT code and BoltzTraP2 26.3.1", "known_error": "In our tests on 28 metals, its plasma frequencies missed the measured ones by 13% in the median and were mostly too high, most of all in the magnets Fe and FeSn, at 1.7 and 2.6 times the measured."}, "notes": ["BoltzTraP2 interpolated the bands from 1286 irreducible k-points. The sums over the Fermi surface are at 300 K, without spin–orbit coupling. The plasma frequency is Drude's, unscreened. All electrons are taken to have one mean free path λ, which isn't calculated. Correlations that make electrons heavier are left out."], "structure": {"cell": {"a": 3.263, "c": 13.437}, "sites": [["Hf", "2d", "1/3", "2/3", 0.094], ["Hf", "2d", "1/3", "2/3", 0.4079], ["Ge", "2d", "1/3", "2/3", 0.7485], ["C", "1a", 0, 0, 0], ["N", "1b", 0, 0, 0.5]], "relaxed_in": "r²SCAN", "starting_structure": "a calculated one from the Open Quantum Materials Database"}, "values": {"plasma_frequency_eV": 5.45, "rms_fermi_velocity_1e5_m_per_s": 7.07, "resistivity_times_mean_free_path_1e-16_ohm_m2": 12.3, "lowest_plasma_frequency_eV": 3.96, "highest_plasma_frequency_eV": 6.05, "resistivity_times_mean_free_path_along_best_axis_1e-16_ohm_m2": 10.4, "resistivity_times_mean_free_path_along_worst_axis_1e-16_ohm_m2": 19.2}, "ground_state": {"method": "r²SCAN", "program": "dft", "energy_above_hull_meV_per_atom": 94, "magnetic_order": "none"}, "notes_on_the_results": {"notes": ["The plasma frequency is 6.05 eV in the ab plane and 3.96 along c, with a root mean square of 5.45. On their own k-mesh, these sums have 0.35 states per eV and atom at the Fermi level.", "The resistivity times λ is 10.4 × 10⁻¹⁶ Ω m² in the ab plane and 19.2 along c, with a harmonic mean of 12.3."]}, "run_times": {"this_property": ["r²SCAN single point with band energies (8 atoms, 432 k-points, bands at 88 k-points): 21 s on 4 vCPUs (AMD EPYC).", "r²SCAN single point with band energies, 6 runs (8 atoms, 432 k-points): from 11 s (bands at 198 k-points) to 31 s (bands at 1,286 k-points) on 16 vCPUs (AMD EPYC), summing to 1.7 min.", "BoltzTraP2, band interpolation and Boltzmann transport, 4 runs (8 atoms, 7 bands): from 13 s (88 irreducible k-points) to 22 s (1,286 irreducible k-points) on 4 vCPUs (AMD EPYC), summing to 63 s.", "Together these used 32 vCPU-minutes."]}}